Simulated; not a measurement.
{"reaction": "[Co(H₂O)₆]²⁺ + C₂H₆O₇P₂²⁻ ⇌ [Co(C₂H₆O₇P₂)(H₂O)₄] + 2 H₂O", "what": "Binding of C₂H₆O₇P₂²⁻, to give Co(II) with 1 × 1-hydroxyethane-1,1-diphosphonate, at a net charge of 0", "ligand": {"name": "1-hydroxyethane-1,1-diphosphonate", "as_a_neutral_molecule": "C₂H₈O₇P₂", "SMILES_without_its_movable_protons,_and_with_its_donors_numbered": "[O-:1]P([O-:2])(=[O:3])C(C)([O-:7])P([O-:4])([O-:5])=[O:6]"}, "about": "An equilibrium in water at 25 °C and infinite dilution, of the sort that decides what wet etches, cleans and polishes dissolve and keep in solution. A complex here has one central atom, and is given in its lowest form found, with whatever number of bound waters that has. Ions and ligands are crossed to fill series, so many of these species would really precipitate, polymerise or react further, or form too slowly to be seen, and none of that is considered.", "series": ["Binding of C₂H₆O₇P₂²⁻, to give M(II) with 1 × 1-hydroxyethane-1,1-diphosphonate, at a net charge of 0", "Binding of L, with a charge of −2, to give Co(II) with 1 × L, at a net charge of 0", "Binding of C₂H₆O₇P₂²⁻, to give Co(II) with n × 1-hydroxyethane-1,1-diphosphonate, at a net charge of +2 − 2n"], "method": {"solvent": "There are two models of the water, both inside a continuum. The fuller one gives each solute 12 explicit outer waters, beyond any that are bound to its centre. The other has no outer waters. The continuum has no hydrogen bonds, and hydrates small or highly charged ions too weakly, so without outer waters a reaction that neutralises charge is often too favourable by many powers of ten.", "structures": "The learned potential OrbMol-v2, with a cheap continuum and corrections from DFT, searched the number of bound waters, the donors, the protons' places, the shape and the conformation. The lowest forms were then relaxed in B3LYP-D4 by PySCF, in C-PCM water with SMD's radii, with def2-SVP on H to F, def2-TZVP on heavier atoms (less the main groups' f functions), and diffuse functions on N, chalcogens and halogens. They were ranked by their free energy in ωB97M-V, the main method, less 8 kJ/mol for each bound water, which is our estimate of its gain from outer waters. The lowest was given outer waters, as were any close second and any likely form with one or two more bound waters, which may last only among outer ones. The lowest of those was then taken, by that method and the potential's vibrations, or by DFT's own where those were in doubt. It's used in every method. The model with no outer waters uses the form from which that cluster was begun, which needn't be its own lowest. Except under its clusters, a species is described below as it is with no outer waters.", "outer_waters": "The learned potential searched about 250 arrangements of the outer waters on that form, and B3LYP-D4 relaxed the whole of the likeliest cluster in which the solute keeps its protons and ligands. Its vibrations are from one-sided differences of DFT's forces, less the potential's estimate of their anharmonic error. A solute X has the chemical potential of X(H₂O)₁₂, less that of (H₂O)₁₂ at a twelfth of the liquid's concentration. One minimum so stands for the liquid's many arrangements. Bound waters may come off as it relaxes, which leaves more than 12 outer ones, and those further ones are subtracted at water's own chemical potential. The solute's conformation isn't searched again among the waters, so it may keep an inner hydrogen bond that they would really open. A free ligand, or an ion with only water's ligands, usually has the mean of two or three independent searches. Any CCSD(T) value with outer waters is ωB97M-V's, plus what CCSD(T) changes in the reaction without them, in which each proton is for this counted as H₃O⁺ less H₂O. There is none if a species has another form among the waters.", "free_energies": "All methods share the terms for nuclear motion: a rigid rotor with B3LYP-D4's unscaled harmonic vibrations, from differences of its forces, with Grimme's free-rotor entropy for modes under about 100 cm⁻¹. Small imaginary wavenumbers, which waters' nearly free turns often give, count as real. The terms include the spin's multiplicity and the symmetry number, which for a complex and its clusters is that of its donors on the nearest ideal polyhedron, halved if it's chiral and its ligand isn't. A linear complex has the whole molecule's, if that is larger. Other forms, conformers and orbital degeneracy aren't counted. Solutes are at 1 mol/L, and water is the pure liquid.", "open_forms": "Where one of the free ligand's lowest forms was closed by a hydrogen bond from an acidic OH, its open conformers were searched too, and the lowest was also given outer waters, unless it lay far higher.", "energies": "Final energies are single points by PySCF, in the def2-TZVPD basis with density fitting, in SMD's continuum of water at 25 °C, with SMD18's radii for Br and I and at least 2 Å for each metal. Elements past Kr have def2's scalar-relativistic core potentials, and there is no other relativity, no spin–orbit coupling and no counterpoise correction. The second continuum is C-PCM, with 1.2 times the van der Waals radii (1.32 Å for H, and at least 2.4 Å for metals) and no surface tensions. The values in a vacuum are on the same structures. There most ions with two or more negative charges don't bind their last electrons, which only the basis holds in. Open shells are unrestricted. Several fillings of the centre's open shell were tried where its levels lie close.", "water": "With outer waters, a water molecule's chemical potential is the step from (H₂O)₁₂ to (H₂O)₁₃, by the means of about 16 searches of each. Without them, it's that of one molecule in the continuum, at 55.34 mol/L.", "properties": "Charges, spins and Wiberg's bond orders are of ωB97M-V's orbitals in SMD, in intrinsic atomic orbitals that are built on the free atoms' Hartree–Fock orbitals. The frontier levels are that calculation's too, where the lowest empty one is often a diffuse state, and the dipole is about the centre of mass.", "tests": "Of 464 species that were searched again with twice the starts, 13 came out over 14 kJ/mol lower with outer waters, which is 2.5 powers of ten in a constant, and 13 as much higher. The largest fall was 25 kJ/mol. Of 925 searches of outer waters on ions that had several, 1 ended over 25 kJ/mol above their middle one, or the lower of two. Such a stray is left out, but wouldn't be noticed in a complex with a ligand, which nearly always has only one. In 189 reactions with no outer waters, ωB97M-V/def2-QZVPPD was 2.9 kJ/mol from the main method on average (4.2% of their free energies' mean size). In 189 reactions with no outer waters, ωB97M-V by Psi4 was 0.9 kJ/mol from the main method on average (1.3% of their free energies' mean size).", "runs": "The runs below include those on rival forms, whose warnings needn't apply to the forms that are used."}, "results": [{"model": "with 12 outer waters", "equation": "[Co(H₂O)₆]²⁺ + C₂H₆O₇P₂²⁻ ⇌ [Co(C₂H₆O₇P₂)(H₂O)₄] + 2 H₂O", "known_error": "Against 553 binding constants that were measured, or follow from measured constants, ωB97M-V's values with 12 outer waters were 2.5 powers of ten off on average (50% of their mean size), with a mean error of +1.8. The other methods' average misses were: PBE0-D3(BJ) 3.3, r²SCAN-D4 2.9, CCSD(T) 2.5 (on 131). Between like-charged cases that differ only in the ion or the ligand, the 2741 changes were off by 67% of their measured mean size, and 92% of the 1754 of a power of ten or more had the right sign. Within one oxidation state, the 2708 changes were off by 67% of their measured mean size, and 92% of the 1736 of a power of ten or more had the right sign. The check of ωB97M-V, whose marks were 2 powers of ten, 50% and 85%, was missed. For the 172 with a ligand that we class, like this one, as binding by two donors, the mean error was +2.3, with a standard deviation of 1.8. For the 77 with this case's charges, the mean error was +2.1, with a standard deviation of 2.1. For the 52 with this ion, the mean error was +2.8, with a standard deviation of 2.4. For the 5 with this ligand, the mean error was +2.5, with a standard deviation of 1.8.", "scatter": "Independent searches of one solute's outer waters scatter by about 6 kJ/mol, which here is a standard deviation of about 1.3 in the value.", "log₁₀ K of binding": {"ωB97M-V": 7.8, "PBE0-D3(BJ)": 9.8, "r²SCAN-D4": 8.7}, "agreement": "The 3 methods agree in sign, and span 2.0, or 26% of ωB97M-V's value. They share the structures and the model of the water, whose errors aren't in that spread."}, {"model": "with no outer waters", "equation": "[Co(H₂O)₆]²⁺ + C₂H₆O₇P₂²⁻ ⇌ [Co(C₂H₆O₇P₂)(H₂O)₄] + 2 H₂O", "known_error": "Against 553 binding constants that were measured, or follow from measured constants, ωB97M-V's values with no outer waters were 9.3 powers of ten off on average (185% of their mean size), with a mean error of +9.3. The other methods' average misses were: PBE0-D3(BJ) 10.0, r²SCAN-D4 10.1, LC-ωPBE-D3(BJ) 10.4, CCSD(T) 9.1 (on 188). Between like-charged cases that differ only in the ion or the ligand, the 2741 changes were off by 121% of their measured mean size, and 93% of the 1754 of a power of ten or more had the right sign. Within one oxidation state, the 2708 changes were off by 120% of their measured mean size, and 93% of the 1736 of a power of ten or more had the right sign. The check of ωB97M-V, whose marks were 2 powers of ten, 50% and 85%, was missed. For the 172 with a ligand that we class, like this one, as binding by two donors, the mean error was +9.8, with a standard deviation of 4.6. For the 77 with this case's charges, the mean error was +10.2, with a standard deviation of 3.4. For the 52 with this ion, the mean error was +7.8, with a standard deviation of 5.1. For the 5 with this ligand, the mean error was +17.5, with a standard deviation of 4.3.", "log₁₀ K of binding": {"ωB97M-V": 13.8, "PBE0-D3(BJ)": 14.7, "r²SCAN-D4": 14.4, "LC-ωPBE-D3(BJ)": 14.7}, "agreement": "The 4 methods agree in sign, and span 0.9, or 7% of ωB97M-V's value. They share the structures and the model of the water, whose errors aren't in that spread.", "in_another_continuum": {"ωB97M-V in C-PCM": 21.5}}], "free_energy's_parts_kJ_per_mol": {"ωB97M-V energy in a vacuum": -1600.4, "ωB97M-V SMD solvation": 1518.3, "B3LYP-D4 nuclear motion, with spin and symmetry": 3.1, "total with no outer waters": -79.0, "ωB97M-V change to the model with outer waters": 34.6, "total with 12 outer waters": -44.4}, "species": [{"species": "[Co(H₂O)₆]²⁺", "spin": "quartet", "spins_tried": ["quartet"], "ωB97M-V_⟨S²⟩": 3.754, "coordination_number": 6, "shape": "octahedral", "bonds_to_the_centre": [{"donor": "H₂O", "B3LYP-D4_lengths_Å": [2.112, 2.113, 2.113, 2.126, 2.126, 2.126], "ωB97M-V_bond_orders": [0.16, 0.16, 0.16, 0.16, 0.16, 0.16]}], "ωB97M-V_charges_e": {"Co": 1.44, "H₂O, on average": 0.09}, "ωB97M-V_spin_on_the_centre": 2.8, "most_positive_proton": {"on": "O", "ωB97M-V_charge_e": 0.436, "B3LYP-D4_bond_length_Å": 0.971}, "ωB97M-V_levels_eV": {"highest filled": -10.672, "lowest empty": 0.311}, "ωB97M-V_dipole_D": 8.37, "ωB97M-V_SMD_solvation_energy_kJ_per_mol": -928.8, "B3LYP-D4_zero_point_energy_kJ_per_mol": 384.8, "B3LYP-D4_symmetric_stretch_of_the_bonds_to_the_centre_cm⁻¹": 346, "symmetry_number": 24, "searched": {"relaxations by the learned potential": 396, "constitutions ranked by DFT": 13, "forms that DFT began to relax": 12}, "other_forms": [{"form": "[Co(H₂O)₅]²⁺", "spin": "quartet", "shape": "trigonal bipyramidal", "donors": {"H₂O": 5}, "free_energy_above_it_with_no_outer_waters_kJ_per_mol": {"ωB97M-V": 27.5, "PBE0-D3(BJ)": 23.6, "r²SCAN-D4": 29.8, "LC-ωPBE-D3(BJ)": 21.7}}], "its_clusters_with_outer_waters": [{"hydrogen_bonds_given_to_the_outer_waters": 12, "hydrogen_bonds_taken_from_them": 6, "ωB97M-V_charge_on_them_e": 0.52, "B3LYP-D4_bonds_to_the_centre_Å": {"H₂O": [2.138, 2.142, 2.143, 2.153, 2.156, 2.156]}, "ωB97M-V_chemical_potential_less_that_with_no_outer_waters_kJ_per_mol": -12.3}, {"hydrogen_bonds_given_to_the_outer_waters": 12, "hydrogen_bonds_taken_from_them": 3, "ωB97M-V_charge_on_them_e": 0.63, "B3LYP-D4_bonds_to_the_centre_Å": {"H₂O": [2.072, 2.134, 2.137, 2.148, 2.15, 2.172]}, "ωB97M-V_chemical_potential_less_that_with_no_outer_waters_kJ_per_mol": -23.4}, {"hydrogen_bonds_given_to_the_outer_waters": 12, "hydrogen_bonds_taken_from_them": 4, "ωB97M-V_charge_on_them_e": 0.59, "B3LYP-D4_bonds_to_the_centre_Å": {"H₂O": [2.073, 2.13, 2.151, 2.156, 2.162, 2.167]}, "ωB97M-V_chemical_potential_less_that_with_no_outer_waters_kJ_per_mol": -14.9}]}, {"species": "C₂H₆O₇P₂²⁻", "spin": "singlet", "the_ligands'_movable_protons_are_on": {"phosphoryl O": 2, "alcohol O": 1}, "most_positive_proton": {"on": "O", "ωB97M-V_charge_e": 0.421, "B3LYP-D4_bond_length_Å": 0.972}, "ωB97M-V_most_negative_donor's_charge_e": -1.14, "ωB97M-V_levels_eV": {"highest filled": -9.209, "lowest empty": 0.97}, "ωB97M-V_dipole_D": 12.96, "ωB97M-V_SMD_solvation_energy_kJ_per_mol": -886.7, "B3LYP-D4_zero_point_energy_kJ_per_mol": 276.3, "symmetry_number": 1, "searched": {"relaxations by the learned potential": 528, "constitutions ranked by DFT": 3, "forms that DFT began to relax": 5}, "other_forms": [{"form": "C₂H₆O₇P₂²⁻", "spin": "singlet", "the_ligands'_movable_protons_are_on": {"phosphoryl O": 2, "alcohol O": 1}, "conformation": "closed by a hydrogen bond from an acidic OH to another of its oxygens", "free_energy_above_it_with_no_outer_waters_kJ_per_mol": {"ωB97M-V": -16.5, "PBE0-D3(BJ)": -21.4, "r²SCAN-D4": -20.1, "LC-ωPBE-D3(BJ)": -18.7}}], "forms_compared_with_outer_waters": {"about": "Each is from its own search, and as DFT left it. Their free energies are by ωB97M-V and the learned potential's vibrations, and are unsure by about 10 kJ/mol. ", "forms": [{"form": "C₂H₆O₇P₂²⁻", "spin": "singlet", "the_ligands'_movable_protons_are_on": {"phosphoryl O": 2, "alcohol O": 1}, "free_energy_kJ_per_mol": 0}, {"form": "C₂H₆O₇P₂²⁻", "spin": "singlet", "the_ligands'_movable_protons_are_on": {"phosphoryl O": 2, "alcohol O": 1}, "conformation": "closed by a hydrogen bond from an acidic OH to another of its oxygens", "free_energy_kJ_per_mol": 5}]}, "its_clusters_with_outer_waters": [{"hydrogen_bonds_given_to_the_outer_waters": 3, "hydrogen_bonds_taken_from_them": 12, "ωB97M-V_charge_on_them_e": -0.51, "ωB97M-V_chemical_potential_less_that_with_no_outer_waters_kJ_per_mol": -48.8}, {"hydrogen_bonds_given_to_the_outer_waters": 3, "hydrogen_bonds_taken_from_them": 10, "ωB97M-V_charge_on_them_e": -0.44, "ωB97M-V_chemical_potential_less_that_with_no_outer_waters_kJ_per_mol": -50.6}, {"hydrogen_bonds_given_to_the_outer_waters": 2, "hydrogen_bonds_taken_from_them": 11, "ωB97M-V_charge_on_them_e": -0.51, "ωB97M-V_chemical_potential_less_that_with_no_outer_waters_kJ_per_mol": -40.6}]}, {"species": "[Co(C₂H₆O₇P₂)(H₂O)₄]", "spin": "quartet", "spins_tried": ["quartet"], "ωB97M-V_⟨S²⟩": 3.754, "coordination_number": 6, "shape": "octahedral", "opposite_each_other": ["H₂O and H₂O", "H₂O and phosphoryl O of C₂H₆O₇P₂", "H₂O and phosphoryl O of C₂H₆O₇P₂"], "bonds_to_the_centre": [{"donor": "phosphoryl O of C₂H₆O₇P₂", "B3LYP-D4_lengths_Å": [2.094, 2.115], "ωB97M-V_bond_orders": [0.18, 0.17]}, {"donor": "H₂O", "B3LYP-D4_lengths_Å": [2.126, 2.143, 2.145, 2.148], "ωB97M-V_bond_orders": [0.15, 0.15, 0.16, 0.15]}], "ωB97M-V_charges_e": {"Co": 1.42, "C₂H₆O₇P₂": -1.61, "H₂O, on average": 0.05}, "ωB97M-V_spin_on_the_centre": 2.8, "the_ligands'_movable_protons_are_on": {"phosphoryl O": 2, "alcohol O": 1}, "most_positive_proton": {"on": "O", "ωB97M-V_charge_e": 0.434, "B3LYP-D4_bond_length_Å": 0.973}, "ωB97M-V_levels_eV": {"highest filled": -9.644, "lowest empty": 0.567}, "ωB97M-V_dipole_D": 15.5, "ωB97M-V_SMD_solvation_energy_kJ_per_mol": -235.7, "B3LYP-D4_zero_point_energy_kJ_per_mol": 543.1, "symmetry_number": 2, "searched": {"relaxations by the learned potential": 1232, "constitutions ranked by DFT": 114, "forms that DFT began to relax": 18}, "other_forms": [{"form": "[Co(C₂H₆O₇P₂)(H₂O)₅]", "spin": "quartet", "shape": "octahedral", "donors": {"phosphoryl O of C₂H₆O₇P₂": 1, "H₂O": 5}, "the_ligands'_movable_protons_are_on": {"phosphoryl O": 2, "alcohol O": 1}, "free_energy_above_it_with_no_outer_waters_kJ_per_mol": {"ωB97M-V": 9.6, "PBE0-D3(BJ)": 6.3, "r²SCAN-D4": 6.3, "LC-ωPBE-D3(BJ)": 10.1}}, {"form": "[Co(C₂H₆O₇P₂)(H₂O)₃]", "spin": "quartet", "shape": "octahedral", "donors": {"phosphoryl O of C₂H₆O₇P₂": 2, "alcohol OH of C₂H₆O₇P₂": 1, "H₂O": 3}, "the_ligands'_movable_protons_are_on": {"phosphoryl O": 2, "alcohol O, bound to the centre": 1}, "free_energy_above_it_with_no_outer_waters_kJ_per_mol": {"ωB97M-V": 3.7, "PBE0-D3(BJ)": 3.8, "r²SCAN-D4": 7.3, "LC-ωPBE-D3(BJ)": -1.2}}], "B3LYP-D4_harmonic_wavenumbers_cm⁻¹": "37 50 76 84 111 116 118 125 128 148 155 161 176 180 189 203 218 221 240 252 258 266 274 287 295 311 321 325 329 355 376 381 387 398 406 420 440 450 480 504 522 536 541 556 559 572 624 779 832 841 874 888 931 978 991 1035 1056 1077 1114 1139 1152 1164 1327 1386 1436 1448 1581 1584 1588 1589 3042 3126 3150 3268 3292 3699 3748 3752 3753 3754 3806 3806 3826 3829", "B3LYP-D4_atoms_Å": "Co 0.000 0.000 0.000; O 1.522 0.699 1.257; P 2.358 -0.325 2.008; O 1.607 -1.412 2.724; O 3.231 0.549 3.038; C 3.600 -1.061 0.829; C 4.190 -2.345 1.409; O 4.672 -0.134 0.621; P 2.743 -1.325 -0.801; O 1.273 -1.598 -0.545; O 3.080 -0.146 -1.671; O 3.408 -2.614 -1.488; H 4.985 -2.718 0.748; H 4.623 -2.152 2.403; H 3.421 -3.122 1.512; O -0.801 -1.227 1.570; O -1.316 1.581 0.535; O 0.805 1.275 -1.526; O -1.556 -0.753 -1.266; H 3.715 0.024 3.698; H 4.414 0.472 -0.096; H 3.120 -3.470 -1.124; H 0.004 -1.461 2.107; H -1.170 -2.067 1.257; H -2.260 1.404 0.394; H -1.140 2.426 0.091; H 0.302 1.269 -2.354; H 1.690 0.878 -1.739; H -1.817 -0.169 -1.997; H -1.339 -1.603 -1.683", "forms_compared_with_outer_waters": {"about": "Each is from its own search, and as DFT left it. Their free energies are by ωB97M-V and the learned potential's vibrations, and are unsure by about 10 kJ/mol. ", "forms": [{"form": "[Co(C₂H₆O₇P₂)(H₂O)₄]", "spin": "quartet", "shape": "octahedral", "donors": {"phosphoryl O of C₂H₆O₇P₂": 2, "H₂O": 4}, "the_ligands'_movable_protons_are_on": {"phosphoryl O": 2, "alcohol O": 1}, "free_energy_kJ_per_mol": 0}, {"form": "[Co(C₂H₆O₇P₂)(H₂O)₅]", "spin": "quartet", "shape": "octahedral", "donors": {"phosphoryl O of C₂H₆O₇P₂": 1, "H₂O": 5}, "the_ligands'_movable_protons_are_on": {"phosphoryl O": 2, "alcohol O": 1}, "free_energy_kJ_per_mol": 20}]}, "its_clusters_with_outer_waters": [{"hydrogen_bonds_given_to_the_outer_waters": 8, "hydrogen_bonds_taken_from_them": 6, "ωB97M-V_charge_on_them_e": 0.26, "B3LYP-D4_bonds_to_the_centre_Å": {"phosphoryl O of C₂H₆O₇P₂": [2.098, 2.143], "H₂O": [2.124, 2.157, 2.157, 2.164]}, "ωB97M-V_chemical_potential_less_that_with_no_outer_waters_kJ_per_mol": -47.0}], "the_first_cluster's_B3LYP-D4_atoms_Å": "Co 0.000 0.000 0.000; O 1.368 0.426 1.533; P 2.204 -0.699 2.152; O 1.457 -1.974 2.455; O 2.862 -0.171 3.488; C 3.613 -1.032 0.998; C 4.360 -2.302 1.399; O 4.531 0.068 1.090; P 2.942 -1.083 -0.742; O 1.453 -1.420 -0.681; O 3.291 0.240 -1.369; O 3.698 -2.236 -1.520; H 5.238 -2.435 0.752; H 4.701 -2.225 2.443; H 3.720 -3.188 1.307; O -0.871 -1.590 1.169; O -1.286 1.503 0.774; O 0.852 1.408 -1.394; O -1.504 -0.497 -1.475; H 3.014 0.839 3.546; H 4.276 0.727 0.419; H 3.388 -3.179 -1.318; H -0.102 -1.929 1.692; H -1.185 -2.316 0.583; H -2.068 1.682 0.199; H -0.842 2.367 0.967; H 0.496 1.189 -2.285; H 1.808 1.152 -1.447; H -1.144 -0.327 -2.382; H -1.733 -1.453 -1.421; O -0.196 0.284 -3.696; H -0.605 0.661 -4.489; H 0.419 -0.434 -4.006; O 0.574 -3.383 -2.267; H 0.879 -2.653 -1.664; H 1.212 -4.097 -2.081; O 2.556 2.780 0.946; H 2.178 1.869 1.045; H 2.990 2.791 0.080; O 1.442 -1.772 -4.342; H 2.349 -1.548 -4.082; H 1.150 -2.434 -3.668; O 0.081 3.732 1.494; H 1.001 3.555 1.174; H -0.160 4.611 1.165; O 3.178 2.393 3.648; H 3.220 2.656 2.704; H 2.283 2.710 3.929; O 1.365 -4.425 1.256; H 1.451 -3.530 1.668; H 0.433 -4.487 0.996; O -3.403 1.428 -0.940; H -3.437 2.071 -1.665; H -2.861 0.681 -1.284; O -1.741 -3.176 -0.892; H -0.969 -3.475 -1.435; H -2.449 -3.824 -1.019; O 2.788 -4.638 -1.017; H 2.311 -4.600 -0.142; H 3.430 -5.360 -0.949; O 0.594 3.189 4.171; H 0.330 3.470 3.264; H 0.488 3.978 4.723; O -2.361 0.028 2.931; H -2.070 0.746 2.333; H -1.975 -0.748 2.478"}], "run_times": ["a search by a learned potential (OrbMol-v2, with a cheap continuum), with single points by B3LYP-D4 in C-PCM water in PySCF, 3 runs (3 to 22 atoms): 18 to 286 s each on 8 vCPUs (AMD EPYC).", "relaxation of the likeliest forms by B3LYP-D4 in C-PCM water, in PySCF, 4 runs (17 to 22 atoms): 205 to 1,046 s each on 8 vCPUs (AMD EPYC, Intel Xeon).", "a search by a learned potential (OrbMol-v2, with a cheap continuum), with single points and forces by B3LYP-D4 in C-PCM water in PySCF (22 atoms): 264 s on 8 vCPUs (AMD EPYC).", "relaxation of the likeliest forms by B3LYP-D4 in C-PCM water, in PySCF (3 atoms): 17 s on 4 vCPUs (AMD EPYC).", "vibrations by B3LYP-D4 in C-PCM water, in PySCF (3 atoms): 5 s on 4 vCPUs (AMD EPYC).", "def2-TZVPD single points in PySCF, in four functionals in SMD water, and in ωB97M-V also in C-PCM and a vacuum, 10 runs (3 to 19 atoms): 11 to 529 s each on 4 vCPUs (AMD EPYC).", "vibrations by B3LYP-D4 in C-PCM water, in PySCF, 4 runs (16 to 19 atoms): 251 to 388 s each on 16 vCPUs (AMD EPYC, Intel Xeon).", "a search of outer waters by a learned potential (OrbMol-v2, with a cheap continuum), 11 runs (53 to 69 atoms): 618 to 1,403 s each on 32 vCPUs (AMD EPYC, Intel Xeon).", "relaxation with outer waters by B3LYP-D4 in C-PCM water, in PySCF, 9 runs (53 to 55 atoms): 677 to 1,806 s each on 16 vCPUs (AMD EPYC, Intel Xeon).", "vibrations with outer waters by B3LYP-D4 in C-PCM water, in PySCF, 21 runs (53 to 66 atoms): 1,474 to 4,218 s each on 32 vCPUs (AMD EPYC, Intel Xeon).", "def2-TZVPD single points in PySCF, in three functionals in SMD water, 3 runs (55 atoms): 1,372 to 1,709 s each on 16 vCPUs (AMD EPYC).", "a search by a learned potential (OrbMol-v2, with a cheap continuum), with single points by B3LYP-D4 in C-PCM water in PySCF, 3 runs (17 to 33 atoms): 123 to 1,892 s each on 16 vCPUs (AMD EPYC, Intel Xeon).", "a search by a learned potential (OrbMol-v2, with a cheap continuum), with single points and forces by B3LYP-D4 in C-PCM water in PySCF, 3 runs (17 to 33 atoms): 117 to 2,716 s each on 16 vCPUs (AMD EPYC, Intel Xeon).", "def2-TZVPD single points in PySCF, in three functionals in SMD water, 6 runs (53 atoms): 619 to 843 s each on 32 vCPUs (AMD EPYC, Intel Xeon).", "relaxation of the likeliest forms by B3LYP-D4 in C-PCM water, in PySCF, 3 runs (33 atoms): 2,474 to 4,431 s each on 16 vCPUs (AMD EPYC).", "def2-TZVPD single points in PySCF, in four functionals in SMD water, and in ωB97M-V also in C-PCM and a vacuum, 7 runs (27 to 33 atoms): 1,521 to 3,571 s each on 8 vCPUs (AMD EPYC, Intel Xeon).", "vibrations by B3LYP-D4 in C-PCM water, in PySCF, 4 runs (27 to 33 atoms): 893 to 1,402 s each on 32 vCPUs (AMD EPYC).", "relaxation with outer waters by B3LYP-D4 in C-PCM water, in PySCF, 2 runs (66 to 69 atoms): 2,654 to 3,404 s each on 32 vCPUs (AMD EPYC).", "def2-TZVPD single points in PySCF, in three functionals in SMD water, 2 runs (66 to 69 atoms): 1,605 to 2,023 s each on 60 vCPUs (Intel Xeon).", "vibrations with outer waters in PySCF, with no result as it passed its time limit: 10,804 s on 32 vCPUs (AMD EPYC).", "vibrations with outer waters by B3LYP-D4 in C-PCM water, in PySCF (66 atoms): 1,886 s on 60 vCPUs (AMD EPYC)."]}